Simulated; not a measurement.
{"formula": "TeSe2", "space_group": "R-3m", "property": "Seebeck coefficient against doping and temperature", "of": {"carriers": "holes"}, "method": {"name": "Boltzmann equation at a constant relaxation time, on r²SCAN's bands with spin–orbit coupling and without rVV10", "program": "The DFT code and BoltzTraP2 26.3.1", "known_error": "In our tests on six undoped semimetals at 300 K, it had the wrong sign in four, and missed the measured coefficients by 9 to 177 μV/K. In later tests with the DFT code on ScAs and WSi₂, whose bands overlap by over 1 eV, it had the right signs, and missed their small coefficients by up to 7 μV/K. In our tests on 18 doped crystals with gaps under 1 eV in r²SCAN, it missed 76 measured coefficients by 24 μV/K in the median, and nine in ten by under 100."}, "notes": ["BoltzTraP2 interpolated the bands from 511 k-points that symmetry leaves distinct, and misses further points near the edges by about 1 meV.", "The undoped values hang on the gap, and the coefficient above all on the assumption that electrons and holes have the same relaxation time.", "Each mass is that of one parabolic band with as many holes and the same conductivity or Seebeck coefficient. Those are of the holes alone, and count the undoped crystal's own among them.", "The values without an axis are for grains of all orientations side by side.", "While one sign of carrier conducts, the coefficient depends on how the relaxation time changes with energy, and not on its length. The second set of values has scattering in proportion to the density of states, which in doped crystals missed measurements by more, nearly always falling short, and sometimes had the wrong sign.", "Doping only moves the Fermi level in the static crystal's bands, which is crude at 10²¹ per cm³. Phonon drag and polarons are left out, and whether the crystal can be so doped or so heated isn't calculated.", "The remaining notes are on the crystal's structure and ground state.", "The ground state's two gaps alone don't show whether spin–orbit coupling has inverted the bands.", "With spin–orbit coupling a gap in r²SCAN+rVV10 is usually too narrow, unless the bands are inverted, so it needn't be nearer the real one than the gap without."], "caution": "Some of these results are doubtful; see the notes after them.", "values": {"net_doping_per_cm3": [1e+18, 1e+19, 1e+20, 1e+21], "seebeck_coefficient_microvolt_per_K": {"300 K": [122, 423, 262, 117], "600 K": [-1, 141, 340, 173], "900 K": [3, 45, 281, 202]}, "seebeck_coefficient_with_scattering_by_density_of_states_microvolt_per_K": {"300 K": [-219, -196, 120, 72], "600 K": [-86, -115, -162, 109], "900 K": [-56, -64, -115, 38]}, "seebeck_coefficient_by_axis_microvolt_per_K": {"a": {"300 K": [91, 458, 287, 120], "600 K": [-20, 122, 346, 175], "900 K": [-20, 20, 272, 202]}, "c": {"300 K": [179, 372, 216, 110], "600 K": [63, 195, 324, 168], "900 K": [98, 139, 309, 199]}}, "conductivity_over_relaxation_time_1e18_per_ohm_m_s": {"300 K": [0.13, 0.48, 4.7, 46], "600 K": [1.4, 1.3, 4.7, 44], "900 K": [3.7, 3.6, 5.5, 42]}, "conductivity_over_relaxation_time_by_axis_1e18_per_ohm_m_s": {"a": {"300 K": [0.13, 0.43, 4.5, 50], "600 K": [1.6, 1.4, 4.9, 48], "900 K": [4.5, 4.3, 6.1, 46]}, "c": {"300 K": [0.14, 0.6, 5.0, 37], "600 K": [0.97, 1.0, 4.1, 35], "900 K": [2.2, 2.3, 4.3, 34]}}, "undoped_seebeck_coefficient_microvolt_per_K": {"300 K": -94, "600 K": -16, "900 K": -1}, "undoped_seebeck_coefficient_with_scattering_by_density_of_states_microvolt_per_K": {"300 K": -167, "600 K": -82, "900 K": -55}, "undoped_seebeck_coefficient_by_axis_microvolt_per_K": {"a": {"300 K": -119, "600 K": -35, "900 K": -24}, "c": {"300 K": -40, "600 K": 47, "900 K": 93}}, "undoped_conductivity_over_relaxation_time_1e18_per_ohm_m_s": {"300 K": 0.17, "600 K": 1.4, "900 K": 3.7}, "undoped_conductivity_over_relaxation_time_by_axis_1e18_per_ohm_m_s": {"a": {"300 K": 0.18, "600 K": 1.6, "900 K": 4.5}, "c": {"300 K": 0.16, "600 K": 0.98, "900 K": 2.2}}, "undoped_carriers_of_each_sign_per_cm3": {"300 K": 5.4e+17, "600 K": 6.3e+18, "900 K": 2.3e+19}, "fermi_level_below_the_valence_band_top_eV": {"300 K": [-0.1, -0.05, 0.02, 0.12], "600 K": [-0.2, -0.16, -0.05, 0.09], "900 K": [-0.26, -0.24, -0.14, 0.06]}, "conductivity_mass_in_electron_masses": {"300 K": [0.59, 0.6, 0.6, 0.61], "600 K": [0.62, 0.62, 0.63, 0.64], "900 K": [0.66, 0.66, 0.66, 0.68]}, "seebeck_mass_in_electron_masses": {"300 K": [3.1, 3.1, 3.5, 4.4], "600 K": [3.8, 3.8, 3.8, 3.8], "900 K": [3.4, 3.4, 3.4, 3.3]}, "highest_power_factor_over_relaxation_time_1e10_W_per_m_K2_s": {"300 K": 63, "600 K": 130, "900 K": 170}, "doping_at_that_power_factor_per_cm3": {"300 K": 1e+21, "600 K": 1e+21, "900 K": 1e+21}, "seebeck_coefficient_at_that_power_factor_microvolt_per_K": {"300 K": 117, "600 K": 173, "900 K": 202}, "gap_of_these_bands_eV": 0.12}, "structure": {"cell": {"a": 3.937, "c": 18.792}, "sites": [["Te", "3a", 0, 0, 0], ["Se", "6c", 0, 0, 0.2448]], "relaxed_in": "r²SCAN+rVV10", "starting_structure": "a calculated one from the Alexandria database"}, "ground_state": {"method": "r²SCAN+rVV10", "program": "dft", "energy_above_hull_meV_per_atom": 19, "magnetic_order": "none"}, "notes_on_the_results": {"notes": ["The undoped crystal's own electrons and holes change the coefficient by 10 μV/K or more up to 10¹⁹ per cm³ at 300 K, up to 10²⁰ at 600 K and up to 10²⁰ at 900 K, and the second set's often at heavier doping and lower temperature too. Those values, of which some even have their sign reversed, hang on the gap, and on giving electrons and holes the same relaxation time. r²SCAN usually makes a gap too narrow. HSE06 gives these bands a gap of 0.25 eV.", "The bands have a gap of 0.12 eV, against a gap of 0.24 eV without spin–orbit coupling. A narrow gap or an overlap can change much with the method, and these results with it.", "Within 0.3 eV of their top, the valence bands have maxima at the zone-boundary point k = (0, 0, 1.5) (one valley) and at a point near k = (0.18, 0.18, 0) (6 valleys, 0.04 eV lower). Here k is in the reciprocal axes of the conventional cell. Valleys with a barrier of under 15 meV between them count as one.", "The highest power factor is sought among the dopings of 10¹⁷ to 10²¹ per cm³ that give the coefficient the carriers' own sign, and leave the Fermi level within 0.5 eV of the gap. At 300, 600 and 900 K it is still rising at one of those limits.", "The remaining notes are on the crystal's structure and ground state.", "The crystal lies 19 meV per atom above another structure of this formula, one from the Materials Project in space group C2, whose strongest bonds, judged by their lengths, form chains.", "In r²SCAN+rVV10, a gap as narrow as this crystal's is often half the real one, or less."]}, "run_times": {"this_property": ["r²SCAN single point, 2 runs (3 atoms): 6 s (108 k-points) and 6 s (500 k-points) on 4 vCPUs (AMD EPYC).", "r²SCAN single point with band energies, 4 runs (3 atoms, 256 k-points): from 5 s (bands at 15 k-points) to 9 s (bands at 156 k-points) on 4 vCPUs (AMD EPYC), summing to 25 s.", "r²SCAN+SOC single point with band energies, 2 runs (3 atoms, 256 k-points): 9 s (bands at 12 k-points) and 16 s (bands at 58 k-points) on 4 vCPUs (AMD EPYC).", "r²SCAN+SOC single point with band energies, 2 runs (3 atoms, 256 k-points): 10 s (bands at 265 k-points) and 12 s (bands at 212 k-points) on 16 vCPUs (AMD EPYC).", "BoltzTraP2, band interpolation and Boltzmann transport (3 atoms, 4 bands, 511 irreducible k-points): 25 s on 4 vCPUs (AMD EPYC).", "BoltzTraP2, band interpolation and search for valleys (3 atoms, 4 bands, 511 irreducible k-points): 23 s on 4 vCPUs (AMD EPYC).", "Together these used 13 vCPU-minutes."]}}